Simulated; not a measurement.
{"material": "amorphous SiO₂/largely crystalline HfO₂ with an oxide layer of 75% U and 25% Be", "family": "dipole layers between amorphous silica and largely crystalline hafnia", "design": {"dopant": "Be", "codopant": "U", "share": 75}, "added_cations_1e14_per_cm2": {"Be": 1.81, "U": 5.44}, "method": "Learned potentials made this structure. NEP89 quenched the two films, and PET-MAD relaxed them, and then, with every mass set to 25 u, melted the middle of the stack at 5000 K, held it at 3200 K for 4.5 ps, cooled it to 1400 K in 9 ps and then to 100 K, and relaxed it. r²SCAN at 500 eV (PAW, Γ point, dipole correction) then relaxed it for up to 12 steps, towards 0.12 eV/Å. Atoms tagged 0 stayed where the potentials put them, and those tagged 2 moved as one body. The undoped stacks' and crystalline oxides' values were calculated beforehand in the DFT code, with the same PAW files. A threshold shift is the vacuum step of a blank, which is the same stack with a layer of HfO₂, less this stack's.", "check_against_measurements": "This method missed its check: for six elements, differences between mean shifts were 0.32 V off, where 0.25 was allowed and predicting no change gives 0.44. That supports a large change's direction, and not its size. The other quantities are unchecked. No measured shift was compared for Be. No measured shift was compared for U.", "limits": "There is no silicon channel, gate metal or fixed charge, and the layer was put at the interface by hand. The potentials have no explicit long-range electrostatics. PET-MAD's energies favour large dipoles more than r²SCAN's do, so it probably exaggerates differences between layers. The slab's free faces can set its gap. The melt's height is fixed by an assumed volume for each oxide, which the added thickness mostly repeats.", "note": "This is one small glass. Its step scatters from glass to glass by 0.6 to 1.2 V, depending on the layer, so only the mean of many is a prediction. A state's shares are as the DFT code divides it among the atoms, and another division would give other shares.", "zero_of_the_shifts": "The blank only adds HfO₂ to HfO₂, which should shift nothing, yet its vacuum step lies 0.26 ± 0.05 V from that of the stack with no layer, for an unknown cause. So the zero of these shifts is unsure by about that much, and those from the blank were mostly more negative than the measured ones. This layer's mean shift is negative from the blank and positive from the stack with no layer, so the calculation doesn't show which way it moves a threshold.", "threshold_shift_of_all_cells_V": {"mean": -0.044, "standard_error": 0.062, "cells": 123, "mean_from_the_stack_with_no_layer": 0.228}, "r2SCAN": {"vacuum_step_hafnia_less_silica_eV": -1.565, "slab_gap_eV": 1.344, "highest_filled_state_shares": {"Si": 0.0, "O": 0.95, "Hf": 0.05, "U": 0.01, "Be": 0.0}, "lowest_empty_state_shares": {"Si": 0.0, "O": 0.1, "Hf": 0.0, "U": 0.89, "Be": 0.0}, "threshold_shift_V": -0.218, "largest_force_left_eV_per_angstrom": 0.04, "dopants": {"Be": {"effective_coordination_number": 3.34, "oxygen_bond_angstrom": 1.592, "share_of_its_oxygens_on_Si": 0.67, "share_of_its_oxygens_on_Hf": 0.17}, "U": {"effective_coordination_number": 4.74, "oxygen_bond_angstrom": 2.044, "share_of_its_oxygens_on_Si": 0.18, "share_of_its_oxygens_on_Hf": 0.61}}, "Si_O_Si_bridges": 42, "oxygens_on_one_Si": 12, "O_O_bonds": 0}, "structure_from_the_learned_potentials": {"cell_angstrom": [10.5, 10.5, 30.0], "elements": "Si Si Si O O Si O Si O O O O O Si O Si O Si O O O Si O O Si O O O O O Si Si Si O Si Si O Si O O O O Si O Si O O O O O Si Si O O O Si Si O O O Si O O Si O O O O O O O O O O Hf O Hf Hf Hf O O Hf O O O O O O Hf Hf O Hf Hf O O Hf Hf O O Hf Hf Hf O O O Hf O Hf O Hf Hf O O O O O Hf O O Hf O O O O O O O O O O Hf O O O O O Hf O O Hf O O O Hf O U O U O O O O U O O O O O O U O Be O O Be O U O U O O O", "tags": "0111111110000101010111011111001000110011111001111100000000010000100101112111222211211221122121221212212121112212111211221111212112112221212222211111111111111111111111111111", "positions_angstrom": [[6.223, 4.49, 6.692], [5.939, 4.208, 9.789], [8.288, 2.467, 10.052], [3.195, 1.797, 12.214], [8.654, 8.007, 12.808], [1.042, 5.828, 10.969], [0.894, 5.014, 9.548], [0.485, 6.928, 15.14], [10.008, 5.556, 14.936], [4.187, 0.811, 6.042], [7.568, 8.087, 6.143], [6.368, 3.982, 8.22], [7.666, 4.291, 5.944], [4.809, 8.198, 12.566], [9.73, 7.758, 7.624], [3.543, 0.291, 11.684], [4.166, 2.169, 8.236], [6.058, 7.913, 15.324], [9.373, 4.705, 7.879], [8.564, 10.464, 16.773], [0.509, 7.906, 13.853], [9.972, 8.907, 13.081], [4.89, 8.663, 6.497], [3.966, 6.643, 18.755], [8.598, 6.578, 12.037], [5.545, 5.765, 9.963], [10.044, 6.056, 11.563], [7.818, 1.006, 10.681], [3.679, 10.112, 8.335], [10.27, 10.38, 7.352], [7.653, 0.387, 9.131], [9.988, 9.17, 8.366], [6.169, 7.696, 6.952], [6.127, 0.39, 8.517], [6.3, 7.205, 10.063], [4.379, 2.971, 12.102], [9.416, 6.224, 5.595], [9.2, 7.764, 6.09], [9.734, 3.16, 10.17], [2.014, 5.09, 11.971], [4.239, 9.823, 12.825], [7.744, 6.843, 10.678], [1.285, 8.847, 10.585], [8.571, 9.499, 9.043], [10.389, 3.931, 8.891], [5.502, 8.204, 11.076], [8.268, 1.797, 8.517], [7.268, 3.635, 10.514], [1.684, 7.304, 10.675], [8.759, 2.487, 13.944], [9.216, 4.729, 6.248], [3.746, 9.859, 6.715], [6.428, 7.874, 8.576], [5.076, 3.48, 6.087], [2.205, 9.547, 6.175], [0.645, 10.102, 6.019], [0.906, 2.618, 6.349], [0.977, 9.071, 8.986], [0.717, 1.18, 5.547], [4.732, 3.408, 10.573], [3.995, 2.358, 6.616], [5.842, 6.102, 6.654], [2.51, 2.918, 6.224], [4.596, 0.791, 8.998], [4.652, 0.666, 10.574], [0.59, 2.769, 7.969], [10.373, 3.712, 5.673], [2.416, 9.921, 10.994], [10.183, 8.895, 5.324], [5.568, 2.35, 13.06], [9.866, 0.513, 19.11], [4.174, 4.316, 13.031], [9.85, 4.598, 22.854], [6.292, 0.437, 18.927], [7.978, 4.51, 19.271], [1.137, 3.042, 20.386], [1.101, 0.463, 23.147], [6.35, 8.371, 24.244], [2.846, 3.125, 24.246], [6.35, 9.845, 22.855], [4.686, 6.099, 21.078], [9.847, 1.94, 20.53], [6.349, 1.873, 22.661], [6.359, 4.216, 14.92], [4.638, 0.717, 21.054], [4.598, 1.828, 24.619], [1.1, 1.833, 24.619], [1.414, 3.305, 17.199], [6.268, 2.017, 20.53], [9.849, 3.127, 24.246], [2.851, 9.848, 22.861], [9.711, 7.244, 20.54], [6.346, 3.123, 24.246], [8.042, 8.521, 20.779], [1.1, 7.081, 24.62], [9.853, 8.376, 24.248], [3.34, 6.484, 16.842], [2.85, 1.875, 22.661], [4.149, 2.604, 15.081], [4.599, 0.461, 23.146], [4.597, 5.71, 23.14], [8.122, 9.927, 19.246], [6.353, 7.121, 22.657], [5.675, 9.332, 16.099], [8.095, 1.828, 24.618], [4.704, 4.55, 19.271], [1.128, 0.707, 21.062], [8.572, 7.219, 17.35], [8.1, 7.078, 24.613], [1.099, 5.714, 23.144], [6.35, 7.338, 20.442], [1.096, 4.275, 24.673], [4.11, 0.723, 16.812], [7.006, 0.161, 14.047], [9.712, 10.224, 13.973], [4.598, 4.269, 24.667], [3.25, 2.706, 16.897], [8.069, 3.147, 20.794], [9.856, 1.877, 22.663], [2.85, 8.374, 24.246], [7.062, 8.296, 18.403], [2.759, 4.873, 19.922], [0.924, 6.071, 20.953], [8.054, 0.656, 20.946], [8.098, 4.271, 24.669], [6.359, 3.291, 18.883], [9.852, 9.848, 22.86], [9.636, 8.505, 18.798], [8.138, 5.942, 21.004], [6.349, 4.595, 22.854], [2.858, 6.829, 20.434], [2.895, 0.137, 19.122], [4.601, 7.076, 24.613], [2.848, 7.125, 22.659], [9.86, 7.127, 22.66], [4.709, 3.278, 20.912], [8.098, 5.71, 23.142], [9.523, 5.995, 18.964], [2.846, 4.597, 22.858], [8.099, 0.46, 23.146], [4.602, 9.518, 24.671], [8.098, 9.52, 24.672], [1.102, 9.523, 24.676], [2.954, 1.737, 20.56], [9.686, 3.348, 18.912], [8.216, 4.632, 14.998], [8.841, 2.944, 16.302], [0.959, 4.469, 18.912], [0.998, 0.158, 16.957], [1.488, 6.082, 18.013], [1.979, 6.431, 15.397], [4.852, 8.683, 19.95], [8.799, 1.164, 15.318], [3.987, 4.554, 17.205], [7.946, 5.5, 13.073], [6.392, 5.805, 19.172], [3.758, 7.045, 12.715], [4.944, 6.879, 15.826], [8.089, 5.264, 17.117], [1.097, 9.633, 18.435], [10.297, 7.682, 16.409], [3.276, 5.596, 12.626], [5.922, 8.16, 13.732], [1.44, 8.424, 19.945], [5.056, 3.61, 14.195], [3.057, 8.668, 17.47], [4.676, 9.763, 18.192], [0.065, 9.226, 11.584], [5.4, 0.79, 14.766], [3.599, 2.612, 18.83], [6.566, 1.679, 15.942], [7.542, 7.362, 15.624]]}, "structure_after_r2SCAN": {"cell_angstrom": [10.5, 10.5, 30.0], "elements": "Si Si Si O O Si O Si O O O O O Si O Si O Si O O O Si O O Si O O O O O Si Si Si O Si Si O Si O O O O Si O Si O O O O O Si Si O O O Si Si O O O Si O O Si O O O O O O O O O O Hf O Hf Hf Hf O O Hf O O O O O O Hf Hf O Hf Hf O O Hf Hf O O Hf Hf Hf O O O Hf O Hf O Hf Hf O O O O O Hf O O Hf O O O O O O O O O O Hf O O O O O Hf O O Hf O O O Hf O U O U O O O O U O O O O O O U O Be O O Be O U O U O O O", "tags": "0111111110000101010111011111001000110011111001111100000000010000100101112111222211211221122121221212212121112212111211221111212112112221212222211111111111111111111111111111", "positions_angstrom": [[6.223, 4.49, 6.692], [5.948, 4.213, 9.776], [8.285, 2.465, 10.039], [3.253, 1.795, 12.256], [8.774, 7.966, 12.818], [1.126, 5.821, 10.926], [0.942, 4.986, 9.529], [0.724, 6.888, 15.0], [10.229, 5.563, 14.791], [4.187, 0.811, 6.042], [7.568, 8.087, 6.143], [6.368, 3.982, 8.22], [7.666, 4.291, 5.944], [4.872, 8.207, 12.517], [9.73, 7.758, 7.624], [3.572, 0.296, 11.684], [4.166, 2.169, 8.236], [6.271, 7.973, 15.185], [9.373, 4.705, 7.879], [8.731, 10.378, 16.672], [0.72, 7.874, 13.716], [10.111, 8.84, 13.019], [4.89, 8.663, 6.497], [4.207, 6.656, 18.565], [8.679, 6.571, 11.997], [5.567, 5.768, 9.985], [10.118, 6.072, 11.493], [7.816, 1.009, 10.676], [3.679, 10.112, 8.335], [10.27, 10.38, 7.352], [7.654, 0.388, 9.126], [9.988, 9.17, 8.366], [6.169, 7.696, 6.952], [6.127, 0.39, 8.517], [6.324, 7.206, 10.049], [4.429, 2.973, 12.068], [9.416, 6.224, 5.595], [9.2, 7.764, 6.09], [9.727, 3.169, 10.172], [2.092, 5.101, 11.955], [4.3, 9.828, 12.813], [7.764, 6.861, 10.692], [1.344, 8.828, 10.546], [8.571, 9.499, 9.043], [10.389, 3.931, 8.891], [5.505, 8.23, 11.016], [8.266, 1.799, 8.509], [7.267, 3.635, 10.512], [1.782, 7.294, 10.627], [8.887, 2.356, 13.828], [9.216, 4.729, 6.248], [3.746, 9.859, 6.715], [6.428, 7.874, 8.576], [5.076, 3.48, 6.087], [2.205, 9.547, 6.175], [0.645, 10.102, 6.019], [0.906, 2.618, 6.349], [0.977, 9.071, 8.986], [0.717, 1.18, 5.547], [4.725, 3.412, 10.538], [3.995, 2.358, 6.616], [5.842, 6.102, 6.654], [2.51, 2.918, 6.224], [4.596, 0.791, 8.998], [4.665, 0.684, 10.574], [0.59, 2.769, 7.969], [10.373, 3.712, 5.673], [2.452, 9.913, 11.008], [10.183, 8.895, 5.324], [5.691, 2.345, 12.941], [10.114, 0.529, 18.919], [4.283, 4.319, 13.012], [10.084, 4.632, 22.668], [6.49, 0.438, 18.74], [8.206, 4.531, 19.078], [1.342, 3.106, 20.277], [1.335, 0.496, 22.961], [6.584, 8.405, 24.058], [3.08, 3.158, 24.06], [6.584, 9.879, 22.668], [4.922, 6.141, 20.884], [10.071, 1.972, 20.352], [6.583, 1.906, 22.475], [6.558, 4.187, 14.836], [4.849, 0.749, 20.846], [4.832, 1.862, 24.433], [1.334, 1.867, 24.433], [1.615, 3.366, 17.039], [6.486, 2.055, 20.351], [10.084, 3.16, 24.06], [3.085, 9.882, 22.674], [9.951, 7.286, 20.363], [6.581, 3.157, 24.06], [8.289, 8.565, 20.613], [1.334, 7.115, 24.434], [10.087, 8.409, 24.062], [3.594, 6.471, 16.668], [3.084, 1.909, 22.474], [4.381, 2.574, 14.979], [4.834, 0.495, 22.96], [4.831, 5.743, 22.953], [8.338, 9.96, 19.068], [6.587, 7.155, 22.471], [5.813, 9.379, 15.944], [8.33, 1.862, 24.431], [4.938, 4.584, 19.096], [1.352, 0.729, 20.862], [8.796, 7.282, 17.156], [8.335, 7.112, 24.427], [1.333, 5.748, 22.957], [6.6, 7.353, 20.266], [1.33, 4.309, 24.486], [4.329, 0.747, 16.694], [7.152, 0.141, 13.911], [9.904, 10.152, 13.939], [4.832, 4.303, 24.481], [3.427, 2.73, 16.77], [8.298, 3.189, 20.602], [10.09, 1.911, 22.476], [3.084, 8.407, 24.06], [7.255, 8.305, 18.288], [2.994, 4.921, 19.764], [1.159, 6.107, 20.765], [8.284, 0.699, 20.74], [8.332, 4.304, 24.482], [6.586, 3.304, 18.691], [10.086, 9.881, 22.673], [9.842, 8.54, 18.604], [8.367, 5.987, 20.809], [6.583, 4.629, 22.668], [3.101, 6.891, 20.258], [3.07, 0.155, 18.922], [4.835, 7.11, 24.426], [3.082, 7.158, 22.473], [10.094, 7.161, 22.474], [4.954, 3.327, 20.731], [8.332, 5.744, 22.955], [9.771, 6.016, 18.783], [3.081, 4.631, 22.671], [8.334, 0.493, 22.96], [4.836, 9.552, 24.485], [8.332, 9.553, 24.486], [1.336, 9.557, 24.49], [3.153, 1.76, 20.399], [9.934, 3.366, 18.735], [8.463, 4.507, 14.872], [9.052, 2.987, 16.147], [1.177, 4.526, 18.779], [1.225, 0.202, 16.764], [1.746, 6.094, 17.844], [2.23, 6.396, 15.224], [5.002, 8.688, 19.797], [8.932, 1.063, 15.205], [4.221, 4.552, 17.024], [8.077, 5.46, 13.037], [6.627, 5.814, 19.004], [3.84, 7.05, 12.729], [5.239, 6.885, 15.734], [8.291, 5.347, 16.896], [1.281, 9.642, 18.228], [10.587, 7.683, 16.28], [3.354, 5.603, 12.622], [6.061, 8.184, 13.602], [1.622, 8.432, 19.754], [5.281, 3.62, 14.093], [3.259, 8.686, 17.324], [4.869, 9.776, 18.07], [0.103, 9.197, 11.513], [5.543, 0.784, 14.617], [3.782, 2.647, 18.683], [6.791, 1.615, 15.8], [7.797, 7.594, 15.48]]}, "run_times": ["melt and quench of 2 cells with the learned potential PET-MAD, 64 runs (172 atoms): 2,895 to 4,950 s each on 4 vCPUs (AMD EPYC, Intel Xeon).", "r²SCAN relaxation, 128 runs (172 atoms): 465 to 4,455 s each on 16 vCPUs (AMD EPYC, Intel Xeon).", "HSE06 single point, 4 runs (172 atoms): 569 to 924 s each on 16 vCPUs (AMD EPYC)."]}